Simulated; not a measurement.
{"formula": "CaRh3O6", "space_group": "P2_1/m", "property": "effective masses", "method": {"name": "r²SCAN without spin–orbit coupling or phonons, as the bare bands' conductivity masses, averaged over each edge's carriers at 300 K", "program": "The DFT code and BoltzTraP2 26.3.1"}, "notes": ["A carrier's mass is the harmonic mean over directions.", "The distance to the next band is the least at one k-point, among the states within 0.1 eV of the edge.", "The moments are held in their order, which a real crystal may have lost at 300 K. Another order, even of nearly the same energy, can halve or double a heavy mass.", "Values are capped at 50 mₑ. A heavier mass is only rough, and the interpolation's noise can make it far too light.", "Coordinates of k are in the reciprocal axes of the conventional cell.", "The remaining notes are on the crystal's structure and ground state.", "r²SCAN can choose the wrong magnetic order, or give one to a crystal that really has none."], "caution": "Some of these results are doubtful; see the notes after them.", "values": {"electron_mass_mₑ": 15, "electron_masses_by_direction_mₑ": {"at 5° from c": 8.9, "along b": 15, "at 5° from the normal to the bc plane": "over 50"}, "electron_density_of_states_mass_mₑ": 10, "effective_density_of_conduction_states_at_300_K_per_cm3": 8.4e+20, "conduction_bottom_at": "zone-boundary point k = (0, 0.5, 0.5)", "distance_to_the_next_conduction_band_of_its_spin_eV": 0.74, "hole_mass_mₑ": 17, "hole_masses_by_direction_mₑ": {"along b": 12, "at 4° from a": 19, "at 4° from the normal to the ab plane": 28}, "hole_density_of_states_mass_mₑ": 11, "effective_density_of_valence_states_at_300_K_per_cm3": 9.4e+20, "valence_top_at": "zone-boundary point k = (0, 0, 0.5)", "distance_to_the_next_valence_band_of_its_spin_eV": 0.05}, "structure": {"cell": {"a": 8.793, "b": 3.093, "c": 8.95, "beta": 114.5}, "sites": [["Ca", "2e", 0.1257, 0.25, 0.389], ["Rh", "2e", 0.2498, 0.25, 0.7629], ["Rh", "2e", 0.4527, 0.25, 0.339], ["Rh", "2e", 0.8545, 0.25, 0.0015], ["O", "2e", 0.0475, 0.25, 0.8224], ["O", "2e", 0.2316, 0.25, 0.1507], ["O", "2e", 0.4494, 0.25, 0.7245], ["O", "2e", 0.6438, 0.25, 0.5732], ["O", "2e", 0.6764, 0.25, 0.0789], ["O", "2e", 0.8535, 0.25, 0.3982]], "relaxed_in": "r²SCAN", "starting_structure": "a calculated one from the Alexandria database"}, "ground_state": {"method": "r²SCAN", "program": "dft", "energy_above_hull_meV_per_atom": 84, "magnetic_order": "antiferromagnetic"}, "notes_on_the_results": {"notes": ["Electrons, whose edge lies at the zone-boundary point k = (0, 0.5, 0.5): 8.89 mₑ at 5° from c, 14.9 along b and 66 at 5° from the normal to the bc plane, with a harmonic mean of 15.4. Their density-of-states mass, with all bands and valleys, is 10.4 mₑ. At the edge's own wavevector, the next band of its spin lies 1.17 eV higher. Among the states within 0.1 eV of the edge, that vertical distance falls to about 0.74 eV.", "The gap of these bands, 0.31 eV, is well under HSE06's, 1.31, but HSE06 can overstate the gaps of such compounds, so either may be the nearer.", "The real crystal may be a metal, without these band edges.", "The remaining notes are on the crystal's structure and ground state.", "The crystal lies 84 meV per atom above another structure of this formula, one built by analogy with a form of CaMn₃O₆, in space group P2_1/c.", "In r²SCAN, a gap as narrow as this crystal's is often half the real one, or less."], "on_the_method": {"known_error": "We have no test on magnets or on bands as narrow as its electrons' and holes', whose masses depend strongly on the functional, and whose real carriers often hop as small polarons."}}, "run_times": {"this_property": ["r²SCAN single point with band energies, 4 runs (20 atoms, 168 k-points, spin-polarised): from 61 s (bands at 320 k-points) to 2.1 min (bands at 297 k-points) on 16 vCPUs, summing to 5.5 min.", "BoltzTraP2, band interpolation and Boltzmann transport (20 atoms, 12 bands, 322 irreducible k-points): 6 s on 4 vCPUs (Intel Xeon).", "Together these used 88 vCPU-minutes."]}}